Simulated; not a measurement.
{"formula": "HfN", "space_group": "Fm-3m", "property": "the elastic constants, and the bulk, shear and Young's moduli", "method": {"name": "small strains, starting from the crystal as relaxed in SCAN", "program": "VASP 6.6.1", "run_in": "SCAN", "as_run": ["VASP strained the relaxed crystal, in SCAN."], "in_general": "The cell is strained slightly along each independent direction, its atoms are relaxed, and the elastic constants are read from the stresses, in the ground state's own method and magnetic order. The moduli are Hill's means for a dense polycrystal at 0 K. They say how a perfect crystal gives at first, and nothing of when it yields or breaks. Our DFT code, VASP or ABINIT gives the forces and stresses, and our own scripts fit the constants to them. Outside our DFT code they also relax the atoms, and they correct VASP's stress for its cutoff."}, "notes": ["VASP strained the relaxed crystal, in SCAN."], "structure": {"cell": {"a": 4.507}, "sites": [["Hf", "4a", 0, 0, 0], ["N", "4b", 0.5, 0.5, 0.5]], "relaxed_in": "SCAN", "starting_structure": "a measured one from the Crystallography Open Database"}, "values": {"bulk_modulus_in_GPa": 296, "shear_modulus_in_GPa": 162, "Young's_modulus_in_GPa": 412}, "notes_on_the_results": {"notes": ["Elastic constants in GPa (atoms relaxed under strains of about 2%): C₁₁ = 642, C₁₂ = 124, C₄₄ = 118.", "A polycrystal, by Hill's mean: bulk modulus 296 GPa, shear modulus 162 GPa, Young's modulus 412 GPa, Poisson's ratio 0.27."]}, "run_times": {"this_calculation": ["The learned potential PET-OMat, finite-difference Hessian to precondition DFT's relaxation, 2 runs (2 atoms): 1 s each on 4 vCPUs (AMD EPYC).", "VASP, SCAN relaxation in a fixed cell for the elastic constants, 2 runs (2 atoms, 26×26×26 k-mesh, 1 step): 3.2 to 3.8 min each on 16 vCPUs (AMD EPYC).", "Together these used 1.9 vCPU-hours."]}}